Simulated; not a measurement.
{"material": "amorphous SiO₂/largely crystalline HfO₂ with an oxide layer of 50% Mo and 50% Ta", "family": "dipole layers between amorphous silica and largely crystalline hafnia", "design": {"dopant": "Mo", "codopant": "Ta", "share": 50}, "added_cations_1e14_per_cm2": {"Mo": 3.63, "Ta": 3.63}, "method": "Learned potentials made this structure. NEP89 quenched the two films, and PET-MAD relaxed them, and then, with every mass set to 25 u, melted the middle of the stack at 5000 K, held it at 3200 K for 4.5 ps, cooled it to 1400 K in 9 ps and then to 100 K, and relaxed it. r²SCAN at 500 eV (PAW, Γ point, dipole correction) then relaxed it for up to 12 steps, towards 0.12 eV/Å. Atoms tagged 0 stayed where the potentials put them, and those tagged 2 moved as one body. The undoped stacks' and crystalline oxides' values were calculated beforehand in the DFT code, with the same PAW files. A threshold shift is the vacuum step of a blank, which is the same stack with a layer of HfO₂, less this stack's.", "check_against_measurements": "This method missed its check: for six elements, differences between mean shifts were 0.32 V off, where 0.25 was allowed and predicting no change gives 0.44. That supports a large change's direction, and not its size. The other quantities are unchecked. No measured shift was compared for Mo.", "limits": "There is no silicon channel, gate metal or fixed charge, and the layer was put at the interface by hand. The potentials have no explicit long-range electrostatics. PET-MAD's energies favour large dipoles more than r²SCAN's do, so it probably exaggerates differences between layers. The slab's free faces can set its gap. The melt's height is fixed by an assumed volume for each oxide, which the added thickness mostly repeats.", "note": "This is one small glass. Its step scatters from glass to glass by 0.6 to 1.2 V, depending on the layer, so only the mean of many is a prediction. A state's shares are as the DFT code divides it among the atoms, and another division would give other shares.", "zero_of_the_shifts": "The blank only adds HfO₂ to HfO₂, which should shift nothing, yet its vacuum step lies 0.26 ± 0.05 V from that of the stack with no layer, for an unknown cause. So the zero of these shifts is unsure by about that much, and those from the blank were mostly more negative than the measured ones.", "threshold_shift_of_all_cells_V": {"mean": -0.344, "standard_error": 0.074, "cells": 125, "mean_from_the_stack_with_no_layer": -0.078}, "r2SCAN": {"vacuum_step_hafnia_less_silica_eV": -0.613, "slab_gap_eV": 2.856, "highest_filled_state_shares": {"O": 0.95, "Si": 0.0, "Hf": 0.04, "Ta": 0.0, "Mo": 0.0}, "lowest_empty_state_shares": {"O": 0.39, "Si": 0.0, "Hf": 0.03, "Ta": 0.08, "Mo": 0.5}, "threshold_shift_V": 0.066, "largest_force_left_eV_per_angstrom": 0.113, "dopants": {"Mo": {"effective_coordination_number": 4.09, "oxygen_bond_angstrom": 1.799, "share_of_its_oxygens_on_Si": 0.06, "share_of_its_oxygens_on_Hf": 0.56}, "Ta": {"effective_coordination_number": 5.16, "oxygen_bond_angstrom": 1.944, "share_of_its_oxygens_on_Si": 0.25, "share_of_its_oxygens_on_Hf": 0.45}}, "Si_O_Si_bridges": 45, "oxygens_on_one_Si": 6, "O_O_bonds": 0}, "structure_from_the_learned_potentials": {"cell_angstrom": [10.5, 10.5, 30.0], "elements": "O O Si Si O O O O O Si O O O Si Si Si O O Si O Si O O Si O Si O Si O O O O O O O Si Si O Si O Si Si Si O O O Si Si O Si O O O O Si O O Si O O O O O O Si O O O O O Si O Hf O O O O Hf Hf Hf O O O O O Hf O Hf O Hf O O O O Hf Hf O O Hf O O O Hf Hf Hf O O O O Hf O O Hf O O Hf Hf O O O O O O O O Hf O Hf O O O O Hf O O O Hf Hf O Hf O O Hf O O Ta O O O O O O Ta Mo O O Mo O O O O Ta O O O O O Ta O O O Mo Mo O", "tags": "010111000101001111101011001110110110000000100001010000011011101101010011221212221111212121112222121211121222112221121122122111121112122122211212111111111111111111111111111111", "positions_angstrom": [[4.548, 9.423, 6.113], [9.937, 3.693, 9.017], [1.286, 8.733, 8.722], [0.692, 2.761, 9.439], [8.73, 2.808, 12.5], [7.267, 3.617, 14.483], [8.358, 1.677, 8.283], [8.595, 7.397, 7.576], [8.01, 4.345, 7.388], [4.772, 7.01, 9.963], [7.079, 8.586, 5.623], [0.272, 2.241, 10.908], [4.397, 6.359, 8.5], [4.321, 5.8, 7.003], [6.006, 9.942, 10.686], [10.247, 3.222, 12.092], [9.014, 8.729, 9.786], [6.138, 3.478, 12.084], [9.012, 5.937, 11.522], [0.946, 1.65, 8.265], [9.363, 7.353, 8.991], [2.76, 8.645, 8.034], [6.252, 0.761, 9.693], [7.496, 3.787, 12.869], [8.089, 6.135, 5.397], [7.242, 4.876, 6.044], [7.379, 9.615, 11.534], [3.457, 2.695, 9.57], [4.877, 10.409, 11.785], [6.336, 0.711, 5.141], [5.482, 8.506, 9.992], [3.418, 7.019, 10.874], [6.229, 2.314, 7.18], [9.088, 7.461, 12.084], [1.478, 7.96, 12.445], [0.662, 1.818, 6.654], [0.393, 9.435, 6.047], [3.767, 2.085, 8.115], [6.037, 2.273, 5.583], [2.039, 2.406, 6.078], [8.977, 3.139, 7.852], [6.831, 1.205, 8.181], [1.174, 9.419, 11.756], [0.237, 0.528, 5.748], [6.647, 10.227, 7.56], [4.456, 2.57, 5.442], [3.451, 2.866, 6.697], [8.849, 8.931, 11.393], [1.895, 8.942, 5.605], [3.531, 0.807, 11.967], [9.952, 2.892, 6.569], [6.951, 3.549, 5.071], [3.434, 4.455, 6.98], [9.718, 8.455, 5.454], [8.378, 7.651, 5.989], [4.651, 3.652, 10.022], [2.085, 3.577, 9.562], [3.227, 8.516, 6.46], [10.102, 9.81, 11.969], [7.846, 5.304, 12.456], [3.636, 2.059, 13.019], [3.613, 6.975, 6.133], [1.696, 5.235, 13.354], [5.677, 5.889, 10.777], [6.135, 9.835, 6.063], [8.809, 6.125, 9.912], [0.512, 7.299, 8.898], [10.207, 4.814, 11.678], [0.296, 9.447, 7.66], [5.799, 5.492, 6.437], [5.089, 4.47, 11.341], [1.465, 9.421, 10.159], [1.461, 0.2, 23.399], [5.296, 8.954, 22.92], [9.053, 5.322, 15.956], [0.092, 0.204, 24.872], [3.999, 7.299, 20.226], [9.298, 1.949, 24.499], [1.46, 7.2, 23.398], [9.298, 8.948, 24.502], [1.238, 5.395, 19.455], [9.207, 0.219, 21.022], [1.048, 2.08, 19.152], [6.467, 2.025, 19.398], [5.341, 7.203, 24.878], [2.441, 3.696, 19.692], [8.153, 0.199, 24.928], [2.52, 0.305, 19.346], [2.573, 1.95, 23.116], [5.172, 5.532, 20.703], [3.967, 3.846, 21.045], [6.481, 0.245, 21.288], [0.093, 7.203, 24.873], [8.152, 3.7, 24.926], [4.045, 8.948, 24.503], [6.709, 7.2, 23.404], [7.526, 3.585, 17.471], [0.046, 5.456, 22.915], [10.266, 1.974, 20.803], [7.821, 1.95, 23.116], [8.921, 5.417, 19.083], [9.097, 3.795, 21.015], [7.766, 0.25, 19.541], [1.46, 3.7, 23.398], [0.009, 9.034, 20.795], [8.152, 7.199, 24.929], [5.341, 0.202, 24.877], [7.822, 5.451, 23.115], [1.15, 3.628, 21.29], [5.032, 1.908, 20.81], [7.823, 8.949, 23.116], [5.341, 3.702, 24.878], [4.045, 5.449, 24.504], [1.216, 7.212, 21.252], [2.306, 2.146, 15.346], [4.046, 1.949, 24.505], [3.778, 0.591, 16.406], [3.604, 2.069, 19.331], [0.046, 8.954, 22.916], [5.295, 5.455, 22.921], [1.233, 0.319, 21.17], [0.092, 3.701, 24.871], [2.9, 3.701, 24.926], [1.561, 8.966, 19.38], [6.49, 9.219, 19.228], [1.019, 2.272, 16.979], [6.512, 3.676, 21.281], [6.71, 0.199, 23.405], [9.287, 7.282, 20.611], [1.84, 0.548, 17.291], [6.325, 7.161, 21.32], [2.901, 0.2, 24.927], [2.282, 7.1, 19.185], [0.046, 1.955, 22.913], [2.574, 8.95, 23.112], [4.017, 10.191, 18.078], [9.297, 5.45, 24.5], [6.709, 3.7, 23.404], [5.294, 1.955, 22.92], [10.277, 5.508, 20.836], [7.974, 0.161, 17.421], [2.9, 7.2, 24.925], [5.33, 8.914, 20.74], [2.573, 5.45, 23.114], [3.989, 0.022, 20.781], [2.744, 6.559, 12.628], [5.688, 8.274, 16.372], [2.133, 3.798, 17.505], [2.873, 7.227, 17.233], [3.829, 7.086, 14.041], [8.905, 2.098, 19.248], [3.154, 4.527, 15.268], [4.019, 7.729, 15.86], [9.053, 7.306, 18.556], [7.996, 7.81, 17.268], [3.393, 9.424, 15.402], [3.979, 4.463, 16.96], [9.755, 2.615, 16.038], [6.376, 5.059, 19.236], [3.214, 1.433, 10.519], [5.755, 0.362, 15.845], [2.539, 3.426, 13.834], [9.257, 9.148, 19.128], [0.145, 7.205, 17.931], [3.843, 4.716, 12.38], [4.711, 2.898, 16.857], [3.768, 5.108, 18.771], [7.648, 3.681, 19.64], [5.012, 5.766, 16.393], [0.786, 2.91, 13.299], [7.95, 9.476, 14.903], [7.036, 9.651, 16.298], [8.374, 3.786, 15.977], [2.242, 10.434, 12.423]]}, "structure_after_r2SCAN": {"cell_angstrom": [10.5, 10.5, 30.0], "elements": "O O Si Si O O O O O Si O O O Si Si Si O O Si O Si O O Si O Si O Si O O O O O O O Si Si O Si O Si Si Si O O O Si Si O Si O O O O Si O O Si O O O O O O Si O O O O O Si O Hf O O O O Hf Hf Hf O O O O O Hf O Hf O Hf O O O O Hf Hf O O Hf O O O Hf Hf Hf O O O O Hf O O Hf O O Hf Hf O O O O O O O O Hf O Hf O O O O Hf O O O Hf Hf O Hf O O Hf O O Ta O O O O O O Ta Mo O O Mo O O O O Ta O O O O O Ta O O O Mo Mo O", "tags": "010111000101001111101011001110110110000000100001010000011011101101010011221212221111212121112222121211121222112221121122122111121112122122211212111111111111111111111111111111", "positions_angstrom": [[4.548, 9.423, 6.113], [9.945, 3.704, 9.003], [1.286, 8.733, 8.722], [0.706, 2.78, 9.43], [8.809, 2.933, 12.521], [7.424, 3.814, 14.527], [8.358, 1.677, 8.283], [8.595, 7.397, 7.576], [8.01, 4.345, 7.388], [4.788, 7.057, 9.938], [7.079, 8.586, 5.623], [0.29, 2.299, 10.91], [4.397, 6.359, 8.5], [4.321, 5.8, 7.003], [5.998, 9.978, 10.68], [10.327, 3.326, 12.088], [9.021, 8.78, 9.748], [6.202, 3.598, 12.13], [9.069, 6.021, 11.514], [0.946, 1.65, 8.265], [9.364, 7.382, 8.988], [2.76, 8.645, 8.034], [6.242, 0.794, 9.685], [7.574, 3.909, 12.903], [8.089, 6.135, 5.397], [7.242, 4.876, 6.044], [7.379, 9.647, 11.51], [3.475, 2.716, 9.567], [4.874, 10.45, 11.781], [6.336, 0.711, 5.141], [5.5, 8.551, 9.955], [3.438, 7.122, 10.837], [6.229, 2.314, 7.18], [9.153, 7.554, 12.044], [1.489, 8.085, 12.425], [0.662, 1.818, 6.654], [0.393, 9.435, 6.047], [3.767, 2.085, 8.115], [6.037, 2.273, 5.583], [2.039, 2.406, 6.078], [8.977, 3.139, 7.852], [6.831, 1.205, 8.181], [1.178, 9.534, 11.731], [0.237, 0.528, 5.748], [6.647, 10.227, 7.56], [4.456, 2.57, 5.442], [3.451, 2.866, 6.697], [8.869, 9.012, 11.354], [1.895, 8.942, 5.605], [3.547, 0.89, 11.963], [9.952, 2.892, 6.569], [6.951, 3.549, 5.071], [3.434, 4.455, 6.98], [9.718, 8.455, 5.454], [8.378, 7.651, 5.989], [4.681, 3.649, 10.054], [2.103, 3.599, 9.54], [3.227, 8.516, 6.46], [10.104, 9.922, 11.91], [7.907, 5.419, 12.458], [3.699, 2.189, 12.938], [3.613, 6.975, 6.133], [1.774, 5.447, 13.385], [5.708, 5.941, 10.733], [6.135, 9.835, 6.063], [8.803, 6.169, 9.911], [0.512, 7.299, 8.898], [10.274, 4.914, 11.65], [0.296, 9.447, 7.66], [5.799, 5.492, 6.437], [5.139, 4.531, 11.329], [1.467, 9.466, 10.134], [1.853, 0.974, 23.316], [5.688, 9.728, 22.836], [9.248, 5.823, 15.49], [0.484, 0.977, 24.788], [4.422, 7.993, 20.068], [9.69, 2.723, 24.416], [1.852, 7.974, 23.314], [9.69, 9.722, 24.418], [1.76, 6.164, 19.353], [9.604, 0.977, 20.915], [1.477, 2.79, 19.125], [6.899, 2.793, 19.31], [5.733, 7.977, 24.795], [2.883, 4.418, 19.564], [8.544, 0.973, 24.844], [2.924, 1.025, 19.362], [2.964, 2.724, 23.032], [5.616, 6.297, 20.634], [4.378, 4.622, 20.931], [6.889, 1.007, 21.182], [0.485, 7.976, 24.789], [8.544, 4.474, 24.843], [4.437, 9.722, 24.42], [7.101, 7.974, 23.321], [7.896, 4.373, 17.424], [0.437, 6.229, 22.831], [10.66, 2.736, 20.731], [8.212, 2.724, 23.032], [9.46, 6.147, 18.942], [9.496, 4.564, 20.927], [8.171, 1.007, 19.425], [1.852, 4.474, 23.315], [0.388, 9.774, 20.724], [8.544, 7.973, 24.845], [5.733, 0.976, 24.793], [8.213, 6.225, 23.032], [1.555, 4.408, 21.181], [5.464, 2.666, 20.732], [8.215, 9.723, 23.032], [5.733, 4.476, 24.795], [4.436, 6.223, 24.421], [1.595, 7.956, 21.179], [2.528, 2.543, 15.326], [4.437, 2.722, 24.422], [4.131, 1.108, 16.395], [4.032, 2.76, 19.278], [0.438, 9.728, 22.832], [5.686, 6.228, 22.837], [1.622, 1.069, 21.117], [0.484, 4.475, 24.787], [3.292, 4.474, 24.843], [1.945, 9.705, 19.352], [6.91, 9.959, 19.136], [1.321, 2.833, 17.002], [6.913, 4.425, 21.187], [7.102, 0.973, 23.321], [9.693, 8.009, 20.493], [2.213, 1.152, 17.344], [6.716, 7.945, 21.246], [3.292, 0.973, 24.843], [2.694, 7.895, 19.027], [0.437, 2.728, 22.83], [2.966, 9.724, 23.028], [4.383, 10.752, 18.091], [9.689, 6.224, 24.417], [7.101, 4.474, 23.321], [5.686, 2.729, 22.837], [10.757, 6.25, 20.731], [8.341, 0.838, 17.318], [3.291, 7.973, 24.842], [5.727, 9.668, 20.634], [2.965, 6.224, 23.03], [4.398, 0.765, 20.766], [2.816, 6.762, 12.631], [6.16, 8.771, 16.012], [2.48, 4.381, 17.362], [3.376, 7.853, 17.134], [3.935, 7.486, 13.927], [9.354, 2.86, 19.126], [3.507, 4.824, 15.06], [4.445, 8.231, 15.666], [9.503, 8.044, 18.458], [8.422, 8.536, 17.162], [3.798, 9.955, 15.332], [4.336, 4.923, 16.736], [10.079, 3.213, 16.011], [6.908, 5.931, 19.214], [3.22, 1.442, 10.486], [6.095, 0.864, 15.814], [2.686, 3.659, 13.752], [9.68, 9.882, 19.026], [0.601, 7.981, 17.833], [3.888, 4.854, 12.336], [5.031, 3.322, 16.705], [4.287, 5.597, 18.51], [8.071, 4.453, 19.553], [5.329, 6.242, 16.098], [0.931, 3.083, 13.238], [8.374, 10.207, 14.803], [7.461, 10.236, 16.206], [8.647, 4.301, 15.862], [2.232, 10.552, 12.41]]}, "run_times": ["melt and quench of 2 cells with the learned potential PET-MAD, 64 runs (174 atoms): 3,138 to 5,772 s each on 4 vCPUs (AMD EPYC, Intel Xeon).", "r²SCAN relaxation, 128 runs (174 atoms): 139 to 947 s each on 16 vCPUs (AMD EPYC, Intel Xeon).", "HSE06 single point, 4 runs (174 atoms): 534 to 1,585 s each on 16 vCPUs (AMD EPYC, Intel Xeon)."]}